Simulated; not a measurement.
{"formula": "PdIn6Sb2", "space_group": "P-62m", "property": "relaxed structure and formation energy", "method": {"name": "r²SCAN+rVV10", "program": "dft"}, "notes": ["A learned potential took the relaxation's first steps, and DFT finished it. No distortion of lower symmetry was looked for, except any that an order of spins or orbitals brings, so the crystal may be unstable against one.", "The values with spin–orbit coupling rest on a further run, with no atom moved. All the others leave it out.", "The hull is built from a list of measured and predicted phases of these elements, in the same method. Most of those were relaxed by a learned potential and then loosely by DFT, which in a few left the potential's cell as it was.", "In our tests the cohesive energies of 22 transition metals missed by 0.4 eV per atom on average, and a compound carries its elements' errors in proportion.", "The states at the Fermi level are averaged over about 0.1 eV.", "A label such as In1 counts that element's sites, in the structure's order.", "The formation energy is relative to fcc Pd (ferromagnetic in r²SCAN+rVV10, unlike the real metal; the moments lower that metal by about 10 meV per Pd atom), fcc In and rhombohedral Sb.", "Our list of phases has no other structure of this formula, so none was compared."], "values": {"formation_energy_eV_per_atom": -0.136, "energy_above_hull_meV_per_atom": 123, "cohesive_energy_eV_per_atom": 3.02, "band_gap_eV": 0.0, "states_at_fermi_level_per_eV_per_atom": 0.36, "unenhanced_sommerfeld_coefficient_mJ_per_K2_per_mol_of_atoms": 0.84, "density_g_per_cm3": 7.66, "volume_Å3_per_atom": 25.03, "magnetic_order": "none", "formation_energy_with_spin_orbit_eV_per_atom": -0.135, "band_gap_with_spin_orbit_eV": 0.0, "states_at_fermi_level_with_spin_orbit_per_eV_per_atom": 0.36, "dimensions_of_bonding": 3, "is_polar": false, "nearest_neighbours_Å": {"Pd–In": 2.84, "In–Sb": 3.03}, "neighbours": {"Pd": "9 In (6 at 2.84 and 3 at 2.91 Å) [tricapped trigonal prism]", "In1": "1 Pd at 2.91 Å, 4 Sb at 3.26 Å and 6 In (4 at 3.33 and 2 at 3.70 Å)", "In2": "2 Pd at 2.84 Å, 2 Sb at 3.03 Å and 8 In (2 at 3.24, 4 at 3.33 and 2 at 3.70 Å)", "Sb": "9 In (3 at 3.03 and 6 at 3.26 Å)"}, "lowest_mixture_of_other_formulas": [{"formula": "InSb", "space_group": "F-43m", "share_of_atoms": 0.444, "formation_energy_eV_per_atom": -0.201, "structure_is_from": "the Materials Project"}, {"formula": "Pd3In7", "space_group": "Im-3m", "share_of_atoms": 0.37, "formation_energy_eV_per_atom": -0.459, "structure_is_from": "the Materials Project"}, {"formula": "In", "share_of_atoms": 0.185}], "energy_above_that_mixture_meV_per_atom": 123}, "structure": {"cell": {"a": 7.801, "c": 4.276}, "sites": [["Pd", "1a", 0, 0, 0], ["In", "3f", 0.3735, 0, 0], ["In", "3g", 0.7605, 0, 0.5], ["Sb", "2d", "1/3", "2/3", 0.5]], "relaxed_in": "r²SCAN+rVV10", "before_relaxation": {"source": "a calculated one from the Alexandria database", "space_group": "P-62m", "cell": {"a": 7.927, "c": 4.316}, "sites": [["Pd", "1a", 0, 0, 0], ["In", "3f", 0.3753, 0, 0], ["In", "3g", 0.7595, 0, 0.5], ["Sb", "2d", "1/3", "2/3", 0.5]]}}, "notes_on_the_results": {"notes": ["No moments survive from a start with parallel spins."], "on_the_method": {"known_error": "On compounds with a large volume per atom in our tests, it missed measured formation enthalpies by 0.06 eV per atom and volumes by 1.7% on average. Its competing phases and elements may have used any of our builds. Put on one zero, their energies agreed within 0.13 meV per atom in nine of ten, but about one magnetic run in fifty ended in another state."}}, "run_times": {"relaxation_and_ground_state": ["The learned potential PET-MAD, first guess at the structure, which DFT may not use (9 atoms): 15 s on 4 vCPUs (AMD EPYC).", "r²SCAN+rVV10 single point, 4 runs (9 atoms): from 10 s (200 k-points, light settings) to 20 s (588 k-points) on 4 vCPUs (Intel Xeon), summing to 58 s.", "r²SCAN+rVV10 relaxation (9 atoms, 225 k-points, 5 steps): 9 s on 16 vCPUs (AMD EPYC).", "r²SCAN+rVV10 single point with band energies (9 atoms, 225 k-points, bands at 116 k-points): 28 s on 16 vCPUs (Intel Xeon).", "r²SCAN+rVV10 single point with density of states (9 atoms, 112 k-points, 896-point k-mesh for the density of states): 25 s on 4 vCPUs (Intel Xeon).", "r²SCAN+rVV10+SOC single point with density of states (9 atoms, 112 k-points, 896-point k-mesh for the density of states): 16 s on 16 vCPUs (AMD EPYC).", "Together these used 21 vCPU-minutes."]}}